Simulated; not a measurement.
{"formula": "WIr", "space_group": "Pmma", "property": "Raman spectrum", "method": {"name": "harmonic modes at Γ, from force constants by perturbation theory in r²SCAN", "program": "The DFT code, with our own scripts for the modes and their symmetries", "known_error": "In our tests on 8 metals, half of 23 measured Raman lines were met within 2.1%, but three were 13 to 15% off."}, "notes": ["The lines' areas aren't calculated.", "The k-points can move a metal's low modes far: in our tests a denser mesh raised one by half in one metal, and made a large imaginary one real in another.", "The values leave out spin–orbit coupling."], "caution": "Some of these results are doubtful; see the notes after them.", "values": {"lines_allowed_by_symmetry": 6, "strongest_line_cm-1": null, "strongest_line_percent_of_area": null, "strongest_line_efficiency_1e-9_per_cm_per_sr": null, "total_efficiency_1e-9_per_cm_per_sr": null, "lines": [{"frequency_cm-1": 86, "symmetry": "B2g", "kinetic_energy_and_motion": "W 80%, Ir 20%"}, {"frequency_cm-1": 105, "symmetry": "B3g", "kinetic_energy_and_motion": "W 88%"}, {"frequency_cm-1": 120, "symmetry": "B3g", "kinetic_energy_and_motion": "Ir 88%"}, {"frequency_cm-1": 157, "symmetry": "Ag", "kinetic_energy_and_motion": "Ir 58%, W 42%"}, {"frequency_cm-1": 178, "symmetry": "B2g", "kinetic_energy_and_motion": "Ir 80%, W 20%"}, {"frequency_cm-1": 185, "symmetry": "Ag", "kinetic_energy_and_motion": "W 58%, Ir 42%"}], "optical_modes_by_where_symmetry_allows_them": {"Raman": "2Ag + 2B2g + 2B3g", "infrared": "B1u + B2u + B3u"}}, "structure": {"cell": {"a": 4.456, "b": 2.766, "c": 4.827}, "sites": [["W", "2e", 0.25, 0, 0.1724], ["Ir", "2f", 0.25, 0.5, 0.6768]], "relaxed_in": "r²SCAN", "starting_structure": "a measured one from the Crystallography Open Database"}, "ground_state": {"method": "r²SCAN", "program": "dft", "energy_above_hull_meV_per_atom": 0, "magnetic_order": "none"}, "notes_on_the_results": {"notes": ["In r²SCAN the crystal has no gap, so any laser would be in resonance.", "A separate calculation of its harmonic spectrum, by frozen waves, found no imaginary mode at its own wavevectors."]}, "run_times": {"this_property": ["r²SCAN DFPT Γ-point phonons with their ground state (4 atoms, 3,366 k-points): 3.8 min on 16 vCPUs (AMD EPYC)."]}}